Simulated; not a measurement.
{"series": "AlN with n In on cation sites, in a cell of 48 formula units, with the dopants confined to every second basal plane, stress-free", "what_changes": "the number n", "about": "These values are gathered from the members' own records, and the series may have further members that aren't given here. A pair of members is compared in the methods that have both. The methods disagree on it if two put it in opposite orders, each by more than any stated margin, and it's otherwise too close to tell if one is within that margin. Signs are counted likewise. A percentage is null where the mean size is within the margin. Agreement between methods doesn't show that they're right.", "quantities": [{"quantity": "the rock salt phase's energy over the wurtzite phase's, in meV per formula unit", "methods_and_checks": ["DFT, from structures that the learned potential PET-MAD proposed. Each semilocal functional has its own relaxations, and any other method is a single point on those of r²SCAN+rVV10. Rock salt's cations are always quasi-random. The nearest checks against measurements follow, for r²SCAN+rVV10. The dopant's share past which rock salt is lower than wurtzite, against where it first appears in films: 33% off on 4 values (mark 25%). This missed our marks. It's 49% against 35 to 40% in AlScN, 37% against 58% in ZnMgO, and 19% against 30% in AlCrN."], "members": [{"member": "n = 0 (Al48N48)", "r²SCAN+rVV10": 300.9, "r²SCAN": 342.2, "PBEsol": 208.7, "LDA": 194.0, "HSE06": 290.4, "RPA@r²SCAN": 313.4}, {"member": "n = 4 (Al44In4N48)", "r²SCAN+rVV10": 396.9, "r²SCAN": 439.7, "PBEsol": 309.5, "LDA": 301.0, "HSE06": 395.5}, {"member": "n = 8 (Al40In8N48)", "r²SCAN+rVV10": 451.5, "r²SCAN": 495.8, "PBEsol": 372.6, "LDA": 368.5, "HSE06": 460.1}, {"member": "n = 12 (Al36In12N48)", "r²SCAN+rVV10": 462.5, "r²SCAN": 508.4, "PBEsol": 395.8, "LDA": 394.8, "HSE06": 482.3}], "agreement": {"margin": 2.0, "all methods": {"on_each_member's_sign": {"agree": 4, "disagree": 0}, "on_each_pair's_order": {"agree": 6, "disagree": 0}}, "r²SCAN against r²SCAN+rVV10": {"on_each_member's_sign": {"agree": 4, "disagree": 0}, "on_each_pair's_order": {"agree": 6, "disagree": 0}, "mean_difference": 43.6, "mean_absolute_difference_as_percent_of_the_mean_size": 10.8, "mean_absolute_difference_in_changes_between_members_as_percent_of_their_mean_size": 2.8}, "PBEsol against r²SCAN+rVV10": {"on_each_member's_sign": {"agree": 4, "disagree": 0}, "on_each_pair's_order": {"agree": 6, "disagree": 0}, "mean_difference": -81.3, "mean_absolute_difference_as_percent_of_the_mean_size": 20.2, "mean_absolute_difference_in_changes_between_members_as_percent_of_their_mean_size": 15.8}, "LDA against r²SCAN+rVV10": {"on_each_member's_sign": {"agree": 4, "disagree": 0}, "on_each_pair's_order": {"agree": 6, "disagree": 0}, "mean_difference": -88.4, "mean_absolute_difference_as_percent_of_the_mean_size": 21.9, "mean_absolute_difference_in_changes_between_members_as_percent_of_their_mean_size": 24.2}, "HSE06 against r²SCAN+rVV10": {"on_each_member's_sign": {"agree": 4, "disagree": 0}, "on_each_pair's_order": {"agree": 6, "disagree": 0}, "mean_difference": 4.13, "mean_absolute_difference_as_percent_of_the_mean_size": 2.5, "mean_absolute_difference_in_changes_between_members_as_percent_of_their_mean_size": 18.7}}}, {"quantity": "the wurtzite phase's gap, in eV", "methods_and_checks": ["DFT, from structures that the learned potential PET-MAD proposed. Each semilocal functional has its own relaxations, and any other method is a single point on those of r²SCAN+rVV10. The gap counts a defect's level. The nearest checks against measurements follow. The HSE06 gap, against AlScN, AlBN, AlYN and ZnMgO films: 12% off on 13 values (mark 10%); the changes are 39% off; 7 of 8 go the right way. This missed our marks."], "members": [{"member": "n = 0 (Al48N48)", "r²SCAN+rVV10": 4.89, "r²SCAN": 4.9, "PBEsol": 4.11, "LDA": 4.42, "HSE06": 5.63, "G₀W₀@r²SCAN": 6.42}, {"member": "n = 4 (Al44In4N48)", "r²SCAN+rVV10": 3.94, "r²SCAN": 3.95, "PBEsol": 3.32, "LDA": 3.55, "HSE06": 4.73}, {"member": "n = 8 (Al40In8N48)", "r²SCAN+rVV10": 3.22, "r²SCAN": 3.23, "PBEsol": 2.67, "LDA": 2.86, "HSE06": 4.01}, {"member": "n = 12 (Al36In12N48)", "r²SCAN+rVV10": 2.52, "r²SCAN": 2.53, "PBEsol": 2.01, "LDA": 2.18, "HSE06": 3.3}], "agreement": {"margin": 0.03, "all methods": {"on_each_member's_sign": {"agree": 4, "disagree": 0}, "on_each_pair's_order": {"agree": 6, "disagree": 0}}, "r²SCAN against r²SCAN+rVV10": {"on_each_member's_sign": {"agree": 4, "disagree": 0}, "on_each_pair's_order": {"agree": 6, "disagree": 0}, "mean_difference": 0.01, "mean_absolute_difference_as_percent_of_the_mean_size": 0.3, "mean_absolute_difference_in_changes_between_members_as_percent_of_their_mean_size": 0.0}, "PBEsol against r²SCAN+rVV10": {"on_each_member's_sign": {"agree": 4, "disagree": 0}, "on_each_pair's_order": {"agree": 6, "disagree": 0}, "mean_difference": -0.615, "mean_absolute_difference_as_percent_of_the_mean_size": 16.9, "mean_absolute_difference_in_changes_between_members_as_percent_of_their_mean_size": 11.2}, "LDA against r²SCAN+rVV10": {"on_each_member's_sign": {"agree": 4, "disagree": 0}, "on_each_pair's_order": {"agree": 6, "disagree": 0}, "mean_difference": -0.39, "mean_absolute_difference_as_percent_of_the_mean_size": 10.7, "mean_absolute_difference_in_changes_between_members_as_percent_of_their_mean_size": 5.4}, "HSE06 against r²SCAN+rVV10": {"on_each_member's_sign": {"agree": 4, "disagree": 0}, "on_each_pair's_order": {"agree": 6, "disagree": 0}, "mean_difference": 0.775, "mean_absolute_difference_as_percent_of_the_mean_size": 21.3, "mean_absolute_difference_in_changes_between_members_as_percent_of_their_mean_size": 2.0}}}, {"quantity": "the barrier to uniform reversal by the layered hexagonal structure, in meV per formula unit", "methods_and_checks": ["DFT, from structures that the learned potential PET-MAD proposed. Each semilocal functional has its own relaxations, and any other method is a single point on those of r²SCAN+rVV10. A barrier is its top over the starting state, so it leaves out the larger climb from any lower structure on the way. Barriers have no measured values. The nearest checks against measurements follow, for r²SCAN+rVV10. The steepest slope of a uniform reversal's energy against its polarisation, in stress-free cells, against alloy films' coercive fields: 4.0 times as large on 9 values (mark 50%). This missed our marks. In clamped AlScN it's 6 times. Films switch by nuclei and moving walls. That slope's relative changes, against those of coercive fields: the changes are 39% off; 12 of 14 go the right way. This met our marks."], "members": [{"member": "n = 0 (Al48N48)", "r²SCAN+rVV10": 226.2, "r²SCAN": 234.8, "PBEsol": 194.5, "LDA": 194.1, "HSE06": 223.6, "RPA@r²SCAN": 243.0}, {"member": "n = 4 (Al44In4N48)", "r²SCAN+rVV10": 281.3, "r²SCAN": 291.0, "PBEsol": 247.5, "LDA": 249.0, "HSE06": 280.1}, {"member": "n = 8 (Al40In8N48)", "r²SCAN+rVV10": 334.2, "r²SCAN": 343.5, "PBEsol": 299.0, "LDA": 303.5, "HSE06": 333.2}, {"member": "n = 12 (Al36In12N48)", "r²SCAN+rVV10": 382.7, "r²SCAN": 391.4, "PBEsol": 346.6, "LDA": 354.2, "HSE06": 381.4}], "agreement": {"margin": 2.0, "all methods": {"on_each_member's_sign": {"agree": 4, "disagree": 0}, "on_each_pair's_order": {"agree": 6, "disagree": 0}}, "r²SCAN against r²SCAN+rVV10": {"on_each_member's_sign": {"agree": 4, "disagree": 0}, "on_each_pair's_order": {"agree": 6, "disagree": 0}, "mean_difference": 9.08, "mean_absolute_difference_as_percent_of_the_mean_size": 3.0, "mean_absolute_difference_in_changes_between_members_as_percent_of_their_mean_size": 0.7}, "PBEsol against r²SCAN+rVV10": {"on_each_member's_sign": {"agree": 4, "disagree": 0}, "on_each_pair's_order": {"agree": 6, "disagree": 0}, "mean_difference": -34.2, "mean_absolute_difference_as_percent_of_the_mean_size": 11.2, "mean_absolute_difference_in_changes_between_members_as_percent_of_their_mean_size": 2.8}, "LDA against r²SCAN+rVV10": {"on_each_member's_sign": {"agree": 4, "disagree": 0}, "on_each_pair's_order": {"agree": 6, "disagree": 0}, "mean_difference": -30.9, "mean_absolute_difference_as_percent_of_the_mean_size": 10.1, "mean_absolute_difference_in_changes_between_members_as_percent_of_their_mean_size": 2.5}, "HSE06 against r²SCAN+rVV10": {"on_each_member's_sign": {"agree": 4, "disagree": 0}, "on_each_pair's_order": {"agree": 6, "disagree": 0}, "mean_difference": -1.52, "mean_absolute_difference_as_percent_of_the_mean_size": 0.5, "mean_absolute_difference_in_changes_between_members_as_percent_of_their_mean_size": 0.9}}}, {"quantity": "the barrier on the lowest free path found, in meV per formula unit", "methods_and_checks": ["DFT, from structures that the learned potential PET-MAD proposed. Each semilocal functional has its own relaxations, and any other method is a single point on those of r²SCAN+rVV10. A barrier is its top over the starting state, so it leaves out the larger climb from any lower structure on the way. On a free path the rows of atoms needn't reverse in step, so its barrier depends on the cell's size. The main method is r²SCAN+rVV10. The other methods have only the saddle that is highest in the main one. Barriers have no measured values. The nearest checks against measurements follow, for r²SCAN+rVV10. The steepest slope of a uniform reversal's energy against its polarisation, in stress-free cells, against alloy films' coercive fields: 4.0 times as large on 9 values (mark 50%). This missed our marks. In clamped AlScN it's 6 times. Films switch by nuclei and moving walls. That slope's relative changes, against those of coercive fields: the changes are 39% off; 12 of 14 go the right way. This met our marks."], "members": [{"member": "n = 0 (Al48N48)", "r²SCAN+rVV10": 95.0, "r²SCAN": 91.4, "PBEsol": 92.5, "LDA": 96.0, "HSE06": 92.0}, {"member": "n = 4 (Al44In4N48)", "r²SCAN+rVV10": 95.1, "r²SCAN": 91.1, "PBEsol": 92.4, "LDA": 96.3, "HSE06": 91.4}, {"member": "n = 8 (Al40In8N48)", "r²SCAN+rVV10": 96.3, "r²SCAN": 91.8, "PBEsol": 93.4, "LDA": 97.7, "HSE06": 91.5}, {"member": "n = 12 (Al36In12N48)", "r²SCAN+rVV10": 104.3, "r²SCAN": 99.8, "PBEsol": 99.8, "LDA": 104.7, "HSE06": 99.7}], "agreement": {"margin": 2.0, "all methods": {"on_each_member's_sign": {"agree": 4, "disagree": 0}, "on_each_pair's_order": {"agree": 3, "disagree": 0, "too_close_to_tell": 3}}, "r²SCAN against r²SCAN+rVV10": {"on_each_member's_sign": {"agree": 4, "disagree": 0}, "on_each_pair's_order": {"agree": 3, "disagree": 0, "too_close_to_tell": 3}, "mean_difference": -4.15, "mean_absolute_difference_as_percent_of_the_mean_size": 4.2, "mean_absolute_difference_in_changes_between_members_as_percent_of_their_mean_size": 11.0}, "PBEsol against r²SCAN+rVV10": {"on_each_member's_sign": {"agree": 4, "disagree": 0}, "on_each_pair's_order": {"agree": 3, "disagree": 0, "too_close_to_tell": 3}, "mean_difference": -3.15, "mean_absolute_difference_as_percent_of_the_mean_size": 3.2, "mean_absolute_difference_in_changes_between_members_as_percent_of_their_mean_size": 21.3}, "LDA against r²SCAN+rVV10": {"on_each_member's_sign": {"agree": 4, "disagree": 0}, "on_each_pair's_order": {"agree": 3, "disagree": 0, "too_close_to_tell": 3}, "mean_difference": 1.0, "mean_absolute_difference_as_percent_of_the_mean_size": 1.0, "mean_absolute_difference_in_changes_between_members_as_percent_of_their_mean_size": 11.0}, "HSE06 against r²SCAN+rVV10": {"on_each_member's_sign": {"agree": 4, "disagree": 0}, "on_each_pair's_order": {"agree": 3, "disagree": 0, "too_close_to_tell": 3}, "mean_difference": -4.02, "mean_absolute_difference_as_percent_of_the_mean_size": 4.1, "mean_absolute_difference_in_changes_between_members_as_percent_of_their_mean_size": 21.6}}}, {"quantity": "the polarisation that reverses by the layered hexagonal structure, in μC/cm²", "methods_and_checks": ["DFT, from structures that the learned potential PET-MAD proposed. Each semilocal functional has its own relaxations, and any other method is a single point on those of r²SCAN+rVV10. The nearest checks against measurements follow, for r²SCAN+rVV10. The polarisation, against the remanent one of AlScN, AlBN, AlYN, AlGdN, GaScN and ZnMgO films: 7% off on 15 values (mark 10%); the changes are 37% off; 6 of 6 go the right way. This met our marks."], "members": [{"member": "n = 0 (Al48N48)", "r²SCAN+rVV10": 135.0, "r²SCAN": 134.7, "PBEsol": 133.8, "LDA": 136.0}, {"member": "n = 4 (Al44In4N48)", "r²SCAN+rVV10": 132.8, "r²SCAN": 132.5, "PBEsol": 132.0, "LDA": 134.2}, {"member": "n = 8 (Al40In8N48)", "r²SCAN+rVV10": 131.5, "r²SCAN": 131.2, "PBEsol": 130.9, "LDA": 133.1}, {"member": "n = 12 (Al36In12N48)", "r²SCAN+rVV10": 130.7, "r²SCAN": 130.2, "PBEsol": 130.0, "LDA": 132.3}], "agreement": {"margin": 0.3, "all methods": {"on_each_member's_sign": {"agree": 4, "disagree": 0}, "on_each_pair's_order": {"agree": 6, "disagree": 0}}, "r²SCAN against r²SCAN+rVV10": {"on_each_member's_sign": {"agree": 4, "disagree": 0}, "on_each_pair's_order": {"agree": 6, "disagree": 0}, "mean_difference": -0.35, "mean_absolute_difference_as_percent_of_the_mean_size": 0.3, "mean_absolute_difference_in_changes_between_members_as_percent_of_their_mean_size": 4.2}, "PBEsol against r²SCAN+rVV10": {"on_each_member's_sign": {"agree": 4, "disagree": 0}, "on_each_pair's_order": {"agree": 6, "disagree": 0}, "mean_difference": -0.825, "mean_absolute_difference_as_percent_of_the_mean_size": 0.6, "mean_absolute_difference_in_changes_between_members_as_percent_of_their_mean_size": 13.4}, "LDA against r²SCAN+rVV10": {"on_each_member's_sign": {"agree": 4, "disagree": 0}, "on_each_pair's_order": {"agree": 6, "disagree": 0}, "mean_difference": 1.4, "mean_absolute_difference_as_percent_of_the_mean_size": 1.1, "mean_absolute_difference_in_changes_between_members_as_percent_of_their_mean_size": 14.1}}}]}